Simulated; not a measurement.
{"formula": "Ca3Ga2Sn4", "space_group": "C2/m", "property": "Mössbauer parameters", "of": {"nucleus": "119Sn"}, "method": {"name": "r²SCAN", "program": "dft", "known_error": "In our tests its isomer shifts missed 27 measured ones by 0.12 mm/s on average, and its splittings were typically a quarter off, and too large for tin(II)."}, "notes": ["The parameters are for atoms at rest. Velocities are for the γ ray of 23.87 keV. The splitting has the sign of eQVzz, for the excited level's tabulated quadrupole moment Q of −132 mb (Stone, IAEA, INDC(NDS)-0833, 2021). A site's number counts its element's sites in the structure's order.", "The isomer shift is against CaSnO₃ or SnO₂, from the density at the nucleus by a straight line that is fitted to the measured shifts of 27 sites. How well it ranks similar crystals hasn't been tested.", "Spin–orbit coupling is left out, which can move the gradients at and beside Sn. In our tests it moved some heavy elements' by next to nothing, and Bi's in Bi₂Se₃ by over half."], "values": {"sites": {"Sn1": {"isomer_shift_mm_per_s": 2.17, "quadrupole_splitting_mm_per_s": 0.64, "Vzz_1e21_V_per_m2": -7.65, "asymmetry": 0.31, "Vzz_axis": "at 65° to its shortest bond (to Ga)"}, "Sn2": {"isomer_shift_mm_per_s": 2.13, "quadrupole_splitting_mm_per_s": 0.56, "Vzz_1e21_V_per_m2": -6.48, "asymmetry": 0.56, "Vzz_axis": "along b"}}, "mean_isomer_shift_mm_per_s": 2.15}, "structure": {"cell": {"a": 16.647, "b": 4.418, "c": 7.196, "beta": 110.79}, "sites": [["Ca", "2a", 0, 0, 0], ["Ca", "4i", 0.1397, 0, 0.6099], ["Ga", "4i", 0.3412, 0, 0.0408], ["Sn", "4i", 0.2057, 0, 0.2033], ["Sn", "4i", 0.4927, 0, 0.6862]], "relaxed_in": "r²SCAN", "starting_structure": "a calculated one from the Alexandria database"}, "ground_state": {"method": "r²SCAN", "program": "dft", "energy_above_hull_meV_per_atom": 97, "magnetic_order": "none"}, "notes_on_the_results": {"notes": ["By Löwdin's projections, Sn1's valence shell holds 1.41 s and 2.83 p electrons, of which the p orbital along the axis of Vzz holds 1.02 electrons, and the two across it 0.90 each on average; Sn2's valence shell holds 1.41 s and 2.98 p electrons, of which the p orbital along the axis of Vzz holds 1.12 electrons, and the two across it 0.93 each on average. These counts move charge from anions to cations, so they compare only between sites with like neighbours, and to about 0.03 electron. In our tests an imbalance of under 0.2 electron followed the gradient poorly. In a few test crystals an s electron was worth about +3.6 mm/s of shift, and a p electron −0.4."]}, "run_times": {"this_property": ["r²SCAN single point with electric field gradients, 2 runs (9 atoms): 28 s (800 k-points) and 61 s (1,728 k-points) on 16 vCPUs (Intel Xeon).", "r²SCAN single point (9 atoms, 384 k-points): 28 s on 16 vCPUs (Intel Xeon).", "Together these used 31 vCPU-minutes."]}}